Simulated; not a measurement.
{"formula": "C6H12FeN8O8", "space_group": "P-1", "property": "orbital make-up of the electronic states", "method": {"name": "r²SCAN+rVV10, with Löwdin's projections of the states", "program": "our DFT code", "known_error": "In our tests on 61 crystals, our DFT code and VASP agreed within 0.05 eV on a centre and 1 point on a share nine times in ten, but another choice of orbitals often changes a share by 10 to 60% of itself, and typically moves a centre by 0.1 eV, or by 0.3 for an early metal's d and 0.7 for a metal's p."}, "notes": ["Our DFT code projects the states on free atoms' orbitals, made orthogonal by Löwdin's method, and our own script averages over energy, so counts and shares are approximate.", "A shell's centre is the mean energy of the middle 80% of its filled states, over all its element's atoms, and its marks are the means around their 10% and 90% points. Its count includes its share of the bonds, so a formally empty shell has one too.", "What a shell has below the lowest energy that is counted, as in the 2s bands of N, O and F, is left out, so its count can be short.", "Energies are from the valence-band top, and states are counted down to −12 eV. A shell may have gaps between its marks, so its centre is a mean and needn't be a level. Weight in a distant band can pull a mark far out, and the centre too.", "The shares of the highest filled and the lowest empty state are means over any states that are degenerate with them. Those within 0.3 eV can differ, since a flatter band nearby can outweigh that state.", "The rest of the states lies in shells that aren't named, such as most elements' outer s, or in no orbital, as between the atoms. Most metals' empty p shells aren't projected on, so their neighbours' counts and shares take in part of that weight.", "The remaining notes are on the crystal's structure and ground state.", "The gap in r²SCAN+rVV10 is typically 20 to 30% too narrow, by our tests."], "caution": "The crystal's structure or ground state is in some doubt; see the notes after the results.", "structure": {"cell": {"a": 6.52, "b": 6.706, "c": 8.409, "alpha": 109.97, "beta": 89.68, "gamma": 107.39}, "sites": [["Fe", "1a", 0, 0, 0], ["C", "2i", 0.1384, 0.6901, 0.1041], ["C", "2i", 0.1464, 0.4863, 0.1027], ["C", "2i", 0.1182, 0.2045, 0.3826], ["O", "2i", 0.3194, 0.6101, 0.5243], ["O", "2i", 0.3126, 0.0683, 0.9848], ["O", "2i", 0.3615, 0.5623, 0.7654], ["O", "2i", 0.4199, 0.068, 0.6873], ["N", "2i", 0.0072, 0.2929, -0.0015], ["N", "2i", 0.0575, 0.1221, 0.2381], ["N", "2i", 0.1782, 0.2709, 0.5456], ["N", "2i", 0.2906, 0.4911, 0.6139], ["H", "2i", 0.2532, 0.8417, 0.189], ["H", "2i", 0.266, 0.4804, 0.188], ["H", "2i", 0.3584, 0.0798, 0.8732], ["H", "2i", 0.3258, 0.1246, 0.6366], ["H", "2i", 0.3837, 0.9087, 0.6206], ["H", "2i", 0.4157, 0.1856, 0.0767]], "relaxed_in": "r²SCAN+rVV10", "starting_structure": "a measured one from the Crystallography Open Database"}, "values": {"filled_shells": {"Fe 3d": {"electrons_per_atom": 6.5, "centre_eV": -1.1, "lower_mark_eV": -6.0, "upper_mark_eV": -0.1}, "C 2p": {"electrons_per_atom": 2.3, "centre_eV": -5.89, "lower_mark_eV": -9.3, "upper_mark_eV": -2.4}, "O 2p": {"electrons_per_atom": 4.7, "centre_eV": -5.3, "lower_mark_eV": -9.7, "upper_mark_eV": -2.7}, "N 2p": {"electrons_per_atom": 2.9, "centre_eV": -6.0, "lower_mark_eV": -9.7, "upper_mark_eV": -2.6}, "H 1s": {"electrons_per_atom": 0.4, "centre_eV": -7.97, "lower_mark_eV": -9.9, "upper_mark_eV": -4.9}}, "shares_within_0.3_eV_of_the_valence_band_top_percent": {"Fe 3d": 84, "O 2p": 7, "C 2p": 5, "N 2p": 3, "the rest": 1}, "shares_within_0.3_eV_of_the_conduction_band_bottom_percent": {"N 2p": 50, "O 2p": 25, "C 2p": 19, "Fe 3d": 3, "H 1s": 1, "the rest": 3}, "shares_of_the_highest_filled_state_percent": {"Fe 3d": 87, "O 2p": 7, "C 2p": 3, "N 2p": 1, "the rest": 1}, "shares_of_the_lowest_empty_state_percent": {"N 2p": 52, "C 2p": 35, "O 2p": 9, "the rest": 3}}, "ground_state": {"method": "r²SCAN+rVV10", "program": "our DFT code", "energy_above_hull_meV_per_atom": 387, "magnetic_order": "none"}, "notes_on_the_results": {"notes": ["The remaining notes are on the crystal's structure and ground state.", "Its volume ends 12% smaller and its cell's b ends 7% shorter than in the measured structure from which it began. The calculation leaves out thermal and zero-point expansion.", "An atom of Fe has a shortest bond of 1.88 Å, against 2.08 in the starting structure. So it may have ended in a lower spin state than the real crystal's, and then the structure, moments and gap aren't the real one's."]}, "run_times": {"this_property": ["Our DFT code, r²SCAN+rVV10 single point with density of states (35 atoms, 80 k-points, 630-point k-mesh for the density of states): 68 s on 16 vCPUs (AMD EPYC)."]}}